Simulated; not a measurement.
{"formula": "SrAu6Ge2", "space_group": "C2/m", "property": "optical response and colour of a metal", "method": {"name": "r²SCAN", "program": "dft", "known_error": "In our tests on 21 metals, its reflectance near 633 nm missed the measured one by 4 percentage points in the median, but by 19 to 28 in copper, TiN and AuAl₂, and in an earlier test by 38 in VN."}, "notes": ["The spectrum is that of independent particles, without local fields or spin–orbit coupling. The free electrons' damping isn't calculated, but taken as 0.1 eV. The transitions between bands are smeared by 0.1 eV, and their lifetimes, which would smooth peaks and dips, are left out.", "A reflectance is a flat surface's at normal incidence, and the colour is that of its mirror reflection in daylight. They and ε are means over polarisations. The film is free-standing and has that mean ε, and the sunlight is AM1.5G. The sphere is far smaller than the wavelength, and a value for a range is a mean over photon energy.", "r²SCAN puts the filled d bands of Au too high, so any transitions from them begin too low, in a true metal by some tenths of an eV.", "The lowest plasmon is taken as the first energy at which ε₁ rises through zero with an ε₂ under 2, or under 5 if that zero is sharp. The strongest peak of energy loss can lie far higher. Over 8 eV ε₁ often grazes zero, so the plasmon can be many eV wide, and another zero could have counted. Its energy hasn't been tested against measurement."], "values": {"unscreened_plasma_energy_of_free_electrons_eV": 4.74, "least_unscreened_plasma_energy_over_polarisations_eV": 4.18, "polarisation_of_plasmon_and_onset": "in the direction in which the crystal conducts best", "lowest_plasmon_eV": 10.33, "interband_onset_eV": null, "reflectance_percent": {"450 nm": 53, "550 nm": 59, "633 nm": 63, "650 nm": 63}, "permittivity_at_633_nm": {"ε1": -8.1, "ε2": 19}, "interband_ε2": {"0.5 eV": 68, "0.75 eV": 45, "1 eV": 34, "1.25 eV": 31, "1.5 eV": 24, "2 eV": 18, "3 eV": 10, "5 eV": 5.6}, "plasmonic_quality_−ε1/ε2_at_633_nm": 0.43, "colour_CIELAB": {"L*": 82, "a*": 0, "b*": 6, "C*": 6}, "sunlight_absorbed_by_an_opaque_piece_percent": 36, "daylight_through_a_10_nm_film_percent": 26, "width_of_hyperbolic_range_eV": 0.0, "absorption_of_a_small_sphere_in_water_um2_per_um3": {"400 to 700 nm": 19, "700 to 1350 nm": 4.7}, "mean_interband_ε2_from_800_to_2500_nm": 38}, "structure": {"cell": {"a": 9.912, "b": 6.99, "c": 5.432, "beta": 93.43}, "sites": [["Sr", "2a", 0, 0, 0], ["Au", "4h", 0, 0.2843, 0.5], ["Au", "8j", 0.2463, 0.2896, 0.255], ["Ge", "4i", 0.3864, 0, 0.0903]], "relaxed_in": "r²SCAN", "starting_structure": "a calculated one from the Alexandria database"}, "ground_state": {"method": "r²SCAN", "program": "dft", "energy_above_hull_meV_per_atom": 85, "magnetic_order": "none"}, "notes_on_the_results": {"notes": ["The free electrons' plasma energy is 4.74 eV (5.3 at 17° from a, 4.7 at 14° from c and 4.2 along b). The plasmon is given for light polarised in the direction in which the crystal conducts best. With the transitions between bands, the lowest plasmon lies at 10.33 eV, where that polarisation's ε₁ rises through zero and ε₂, with the free electrons' part, is 1.8.", "For light polarised in the direction in which the crystal conducts best, the ε₂ of the transitions between bands is already over 1 at 0.3 eV, the lowest energy that is looked at, so no onset is given. A clear window, in which it stays under 1 just above the plasmon, is looked for only where the plasmon lies under 5 eV.", "At 633 nm, depending on the polarisation, the reflectance runs from 61 to 65%, a contrast of 4 points.", "The absorption of a small sphere of it in water has no strong, clear peak between 0.5 and 5 eV, but rises to 84 μm² per μm³ by 5 eV. The sphere's plasmon needs ε₁ near −3.5 and a small ε₂."]}, "run_times": {"this_property": ["r²SCAN single point with independent-particle optics (9 atoms, 360 k-points, 180-point k-mesh for the optics, 136 bands, k·p interpolation between the k-points): 81 s on 16 vCPUs (Intel Xeon)."]}}